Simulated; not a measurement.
{"material": "Hf₅Sn₃ on AlN(0001)", "family": "contacts to nitride semiconductors", "design": {"semiconductor": "AlN", "face": "(0001)", "contact": "Hf5Sn3"}, "name": "Hf₅Sn₃ on AlN(0001)", "semiconductor": "AlN", "semiconductor_face": "(0001)", "contact": "Hf5Sn3", "contact_structure": "relaxed from COD 1523285", "contact_space_group": "P6_3/mcm", "spin": "none, so any magnetic order is left out", "terminating_element": null, "segregated_element": null, "method": "Periodic cells of alternating semiconductor and contact, each with two interfaces and its own orientation of the contact, which takes the strain. The learned potential PET-MAD chose each cell's endings and arrangement. Our DFT code then relaxed all but the semiconductor's middle in r²SCAN (PAW, 480 eV). A barrier joins r²SCAN's Fermi level to the bulk's HSE06 band edges through the electrostatic potential in that middle, with spin–orbit coupling in the valence edge. It is the named face's, and the interface energy is the mean of that face's and the opposite one's. The interface energy is against the bulk semiconductor and the strained contact, whose strain energy is the learned potential's, at the chemical potentials given, which are in the middle of any range that is left free, and against the pure element for any added atoms. That with no reservoir has each cell at the potentials that favour it least, of those that the two crystals allow. A relaxation has settled once its forces are under 0.12 eV/Å and the next step promises under 0.03 eV, or once they are under 0.35 eV/Å and two steps have gained under 0.03 eV.", "check_against_measurements": {"summary": "This method failed its comparison with measurements on such contacts. Against published electron barriers of 13 contacts on GaN and AlN, it was 1.16 eV off (root mean square), though studies of n-type and p-type layers differ by more than that among themselves. Within one study, the difference between two contacts was 1.00 eV off, which is worse than the 0.42 eV of predicting none. AlGaN₂, BN, most compounds and interface energies are unchecked. That comparison came before the search was made to favour stoichiometric faces, and a rerun of most of its cases was still worse than predicting none. The calculated gaps of GaN and AlN are 3.15 and 5.61 eV, against a measured 3.43 (Liu et al., MRS Proceedings) and 6.02 (Physical Review B 82, 075208, 2010). So these values are this method's, and aren't known to be a real contact's.", "properties": {}}, "notes": ["with one cell, the barrier is that of the arrangement found, and another search could give a different one", "on this polar face the barrier is rough, as the potential's slope in the semiconductor's middle is followed in a straight line to the face", "every interface is clean and at 0 K; the search lets the outer 3 to 4 Å of each crystal mix, which for a reactive metal can take up most or all of the contact, as that may be only 11 Å thick", "the search is short and can miss the lowest arrangement, and the barriers have no image lowering or band bending", "the k-mesh is shifted to leave out the zone's centre, so states at a band's very edge aren't sampled; a negative barrier means that the Fermi level lies in the band, and its size is rough", "VASP supplied the band edges' small steps from the k-mesh to the true extrema, and the spin–orbit shift", "in choosing the cells, any more or less N than a stoichiometric face has was priced at whichever end of the semiconductor's range of chemical potentials favours it least", "the search could add or remove outer atoms, so the element that meets the contact needn't be the one that usually ends this face"], "electron_barrier_eV": 2.33, "hole_barrier_eV": 3.28, "hse06_band_gap_eV": 5.61, "interface_energy_J_per_m2": 1.66, "interface_energy_with_no_reservoir_J_per_m2": 1.92, "values_are": "means over the cells", "cells_without_a_result": 0, "barrier_standard_error_eV": 0.27, "barrier_standard_error_is": "from the 0.27 eV by which such a contact's cells usually scatter", "chemical_potentials_against_the_elements_eV": {"Al": -1.63, "N": -1.63, "Hf": -0.38, "Sn": -0.64}, "cells": [{"contact_face": "(0001)", "contact_strains_percent": [-2.2, -2.2], "area_angstrom2": 58.5, "formula": "Al62Hf24N63Sn14", "electron_barrier_eV": 2.33, "hole_barrier_eV": 3.28, "interface_energy_J_per_m2": 1.66, "rough_electron_barrier_at_the_opposite_face_eV": 2.5, "k_mesh": [4, 4, 1], "largest_force_eV_per_angstrom": 0.087, "relaxation_settled": true, "thickest_mixed_layer_angstrom": 0.0, "contact_atoms": 38, "contact_atoms_over_3.6_angstrom_from_the_semiconductors": 24, "structure_from_the_learned_potential": {"lattice_angstrom": [[-1.553, 8.069, 0.0], [-6.212, -5.38, 0.0], [1.438, 0.698, 36.619]], "species": ["Hf", "Hf", "Hf", "Sn", "Sn", "Sn", "Hf", "Hf", "Hf", "Hf", "Sn", "Sn", "Hf", "N", "N", "N", "N", "N", "N", "N", "Al", "Al", "Al", "Al", "Al", "Al", "Al", "N", "N", "N", "N", "N", "N", "N", "Al", "Al", "Al", "Al", "Al", "Al", "Al", "N", "N", "N", "N", "N", "N", "N", "Al", "Al", "Al", "Al", "Al", "Al", "Al", "N", "N", "N", "N", "N", "N", "N", "Al", "Al", "Al", "Al", "Al", "Al", "Al", "N", "N", "N", "N", "N", "N", "N", "Al", "Al", "Al", "Al", "Al", "Al", "Al", "N", "N", "N", "N", "N", "N", "N", "Al", "Al", "Al", "Al", "Al", "Al", "Al", "N", "N", "N", "N", "N", "N", "N", "Al", "Al", "Al", "Al", "Al", "Al", "Al", "N", "N", "N", "N", "N", "N", "N", "Al", "Al", "Al", "Al", "Al", "Al", "Al", "N", "N", "N", "N", "N", "N", "N", "Al", "Al", "Al", "Al", "Al", "Al", "Hf", "Sn", "Sn", "Sn", "Hf", "Hf", "Hf", "Hf", "Hf", "Sn", "Hf", "Hf", "Sn", "Sn", "Hf", "Hf", "Hf", "Sn", "Hf", "Sn", "Sn", "Hf", "Hf", "Hf", "Hf"], "cartesian_positions_angstrom": [[-1.849, 6.513, -15.231], [-5.959, -1.355, -15.237], [-2.977, 3.448, -15.158], [-5.188, 1.387, -15.027], [-0.913, 1.4, -14.957], [-3.078, -2.219, -14.879], [-3.155, 0.019, -12.693], [-4.712, -2.758, -12.452], [-6.276, -0.005, -12.399], [-3.087, 5.345, -12.374], [-0.071, -0.012, -12.365], [-4.598, 2.692, -12.353], [-1.511, 2.751, -12.335], [-3.102, 0.008, -10.439], [-4.654, -2.716, -10.33], [-6.217, 0.024, -10.285], [-3.122, 5.382, -10.269], [-1.545, 2.679, -10.246], [-7.762, 2.672, -10.15], [-4.656, 2.684, -10.144], [-4.642, -0.892, -9.748], [-1.582, -0.884, -9.678], [-3.105, 1.762, -9.665], [-1.554, 4.49, -9.656], [-4.662, 4.476, -9.632], [-6.2, -3.597, -9.632], [-6.21, 1.792, -9.601], [-4.65, -0.898, -7.84], [-1.573, -0.895, -7.789], [-3.098, 1.775, -7.781], [-1.555, 4.483, -7.782], [-4.661, 4.492, -7.762], [-6.204, -3.579, -7.764], [-6.212, 1.783, -7.735], [-6.203, -0.012, -7.17], [-3.114, -0.007, -7.163], [-1.555, 2.687, -7.166], [-0.009, -0.003, -7.166], [-4.653, 2.686, -7.165], [-4.656, -2.678, -7.163], [-3.106, 5.386, -7.164], [-4.658, -2.685, -5.278], [-6.208, -0.009, -5.282], [-3.112, -0.004, -5.279], [-4.656, 2.69, -5.278], [-0.005, -0.001, -5.278], [-1.555, 2.688, -5.279], [-3.103, 5.381, -5.278], [-6.213, -3.587, -4.675], [-1.552, 4.481, -4.673], [-4.66, -0.898, -4.666], [-6.212, 1.791, -4.679], [-1.555, -0.896, -4.671], [-3.107, 1.792, -4.673], [-4.657, 4.483, -4.674], [-6.212, -3.586, -2.781], [-1.553, 4.483, -2.781], [-4.659, -0.897, -2.781], [-6.212, 1.793, -2.781], [-1.553, -0.897, -2.781], [-3.106, 1.793, -2.781], [-4.659, 4.483, -2.781], [-4.659, -2.69, -2.193], [-6.212, 0.0, -2.193], [-3.106, 0.0, -2.193], [-4.659, 2.69, -2.193], [0.0, 0.0, -2.193], [-1.553, 2.69, -2.193], [-3.106, 5.38, -2.193], [-4.659, -2.69, -0.294], [-6.212, 0.0, -0.294], [-3.106, 0.0, -0.294], [-4.659, 2.69, -0.294], [0.0, 0.0, -0.294], [-1.553, 2.69, -0.294], [-3.106, 5.38, -0.294], [-6.212, -3.586, 0.294], [-1.553, 4.483, 0.294], [-4.659, -0.897, 0.294], [-6.212, 1.793, 0.294], [-1.553, -0.897, 0.294], [-3.106, 1.793, 0.294], [-4.659, 4.483, 0.294], [-6.212, -3.586, 2.193], [-1.553, 4.483, 2.193], [-4.659, -0.897, 2.193], [-6.212, 1.793, 2.193], [-1.553, -0.897, 2.193], [-3.106, 1.793, 2.193], [-4.659, 4.483, 2.193], [-4.659, -2.69, 2.781], [-6.212, 0.0, 2.781], [-3.106, 0.0, 2.781], [-4.659, 2.69, 2.781], [0.0, 0.0, 2.781], [-1.553, 2.69, 2.781], [-3.106, 5.38, 2.781], [-4.657, -2.691, 4.691], [-6.212, -0.0, 4.691], [-3.104, 0.002, 4.696], [-4.659, 2.692, 4.69], [-0.002, 0.001, 4.696], [-1.553, 2.688, 4.696], [-3.108, 5.379, 4.69], [-6.208, -3.584, 5.263], [-1.555, 4.484, 5.257], [-4.659, -0.898, 5.256], [-6.21, 1.794, 5.256], [-1.554, -0.901, 5.262], [-3.109, 1.796, 5.263], [-4.659, 4.483, 5.263], [-6.21, 1.797, 7.17], [-1.555, 4.484, 7.171], [-4.656, -0.898, 7.17], [-4.658, 4.484, 7.184], [-6.201, -3.582, 7.19], [-1.556, -0.907, 7.188], [-3.113, 1.802, 7.189], [-6.212, 0.001, 7.718], [-1.551, 8.065, 7.718], [-1.55, 2.696, 7.722], [-3.11, 0.002, 7.719], [-4.674, 2.698, 7.746], [-4.644, -2.679, 7.744], [-3.104, 5.364, 7.746], [-6.213, -0.001, 9.619], [-0.014, 0.005, 9.646], [-1.553, 2.677, 9.654], [-3.093, 0.011, 9.648], [-4.697, 2.664, 9.693], [-4.662, -2.645, 9.69], [-3.066, 5.36, 9.695], [-6.217, -3.58, 10.193], [-3.112, 1.787, 10.202], [-1.546, -0.895, 10.204], [-6.273, 1.747, 10.309], [-4.67, -0.821, 10.306], [-1.485, 4.456, 10.321], [-4.662, 4.485, 10.72], [-6.854, 3.328, 12.753], [-2.574, 3.185, 12.77], [-3.05, -1.106, 12.757], [-1.737, 5.976, 13.214], [-5.891, -1.761, 13.22], [-4.866, 1.2, 13.187], [-1.567, 0.895, 14.252], [-4.686, 4.497, 14.309], [-3.106, 6.449, 15.834], [-1.531, 4.08, 15.762], [-6.614, 1.972, 15.711], [-3.766, 2.144, 15.794], [-5.622, -3.203, 15.824], [-4.34, -0.652, 15.715], [-4.69, 4.472, 17.268], [-1.596, 0.903, 17.238], [-6.859, 3.19, 18.676], [-1.951, 6.03, 18.8], [-2.529, 3.234, 18.719], [-3.197, -1.078, 18.669], [-5.9, -1.966, 18.735], [-4.764, 1.28, 18.655], [-1.588, 0.86, 20.167], [-4.712, 4.507, 20.287]]}, "structure_relaxed_in_r2scan": {"lattice_angstrom": [[-1.553, 8.069, 0.0], [-6.212, -5.38, 0.0], [1.537, 0.754, 36.581]], "species": ["Hf", "Hf", "Hf", "Sn", "Sn", "Sn", "Hf", "Hf", "Hf", "Hf", "Sn", "Sn", "Hf", "N", "N", "N", "N", "N", "N", "N", "Al", "Al", "Al", "Al", "Al", "Al", "Al", "N", "N", "N", "N", "N", "N", "N", "Al", "Al", "Al", "Al", "Al", "Al", "Al", "N", "N", "N", "N", "N", "N", "N", "Al", "Al", "Al", "Al", "Al", "Al", "Al", "N", "N", "N", "N", "N", "N", "N", "Al", "Al", "Al", "Al", "Al", "Al", "Al", "N", "N", "N", "N", "N", "N", "N", "Al", "Al", "Al", "Al", "Al", "Al", "Al", "N", "N", "N", "N", "N", "N", "N", "Al", "Al", "Al", "Al", "Al", "Al", "Al", "N", "N", "N", "N", "N", "N", "N", "Al", "Al", "Al", "Al", "Al", "Al", "Al", "N", "N", "N", "N", "N", "N", "N", "Al", "Al", "Al", "Al", "Al", "Al", "Al", "N", "N", "N", "N", "N", "N", "N", "Al", "Al", "Al", "Al", "Al", "Al", "Hf", "Sn", "Sn", "Sn", "Hf", "Hf", "Hf", "Hf", "Hf", "Sn", "Hf", "Hf", "Sn", "Sn", "Hf", "Hf", "Hf", "Sn", "Hf", "Sn", "Sn", "Hf", "Hf", "Hf", "Hf"], "cartesian_positions_angstrom": [[-1.918, 6.434, -15.254], [-6.011, -1.437, -15.177], [-3.098, 3.315, -15.135], [-5.282, 1.31, -15.03], [-0.999, 1.344, -14.93], [-3.145, -2.309, -14.892], [-3.16, -0.011, -12.65], [-4.717, -2.662, -12.355], [-6.248, -0.038, -12.378], [-3.092, 5.358, -12.357], [-0.012, -0.002, -12.335], [-4.68, 2.712, -12.341], [-1.509, 2.724, -12.322], [-3.09, 0.013, -10.395], [-4.666, -2.699, -10.263], [-6.218, 0.027, -10.256], [-3.121, 5.379, -10.263], [-1.552, 2.676, -10.234], [-7.759, 2.672, -10.083], [-4.648, 2.69, -10.102], [-4.641, -0.87, -9.742], [-1.577, -0.884, -9.676], [-3.103, 1.762, -9.661], [-1.55, 4.49, -9.681], [-4.664, 4.483, -9.638], [-6.21, -3.597, -9.629], [-6.206, 1.791, -9.601], [-4.649, -0.888, -7.808], [-1.573, -0.898, -7.765], [-3.092, 1.778, -7.757], [-1.556, 4.486, -7.774], [-4.658, 4.495, -7.745], [-6.204, -3.572, -7.739], [-6.206, 1.785, -7.713], [-6.204, -0.01, -7.175], [-3.111, -0.005, -7.162], [-1.552, 2.694, -7.17], [-0.007, -0.001, -7.18], [-4.649, 2.689, -7.174], [-4.653, -2.673, -7.17], [-3.104, 5.386, -7.168], [-4.656, -2.684, -5.27], [-6.208, -0.008, -5.272], [-3.109, -0.001, -5.266], [-4.653, 2.693, -5.27], [-0.004, 0.002, -5.273], [-1.554, 2.692, -5.27], [-3.101, 5.382, -5.269], [-6.211, -3.585, -4.685], [-1.551, 4.483, -4.679], [-4.659, -0.896, -4.674], [-6.211, 1.793, -4.691], [-1.552, -0.895, -4.68], [-3.106, 1.795, -4.68], [-4.656, 4.485, -4.683], [-6.212, -3.586, -2.781], [-1.553, 4.483, -2.781], [-4.659, -0.897, -2.781], [-6.212, 1.793, -2.781], [-1.553, -0.897, -2.781], [-3.106, 1.793, -2.781], [-4.659, 4.483, -2.781], [-4.659, -2.69, -2.193], [-6.212, 0.0, -2.193], [-3.106, 0.0, -2.193], [-4.659, 2.69, -2.193], [0.0, 0.0, -2.193], [-1.553, 2.69, -2.193], [-3.106, 5.38, -2.193], [-4.659, -2.69, -0.294], [-6.212, 0.0, -0.294], [-3.106, 0.0, -0.294], [-4.659, 2.69, -0.294], [0.0, 0.0, -0.294], [-1.553, 2.69, -0.294], [-3.106, 5.38, -0.294], [-6.212, -3.586, 0.294], [-1.553, 4.483, 0.294], [-4.659, -0.897, 0.294], [-6.212, 1.793, 0.294], [-1.553, -0.897, 0.294], [-3.106, 1.793, 0.294], [-4.659, 4.483, 0.294], [-6.212, -3.586, 2.193], [-1.553, 4.483, 2.193], [-4.659, -0.897, 2.193], [-6.212, 1.793, 2.193], [-1.553, -0.897, 2.193], [-3.106, 1.793, 2.193], [-4.659, 4.483, 2.193], [-4.659, -2.69, 2.781], [-6.212, 0.0, 2.781], [-3.106, 0.0, 2.781], [-4.659, 2.69, 2.781], [0.0, 0.0, 2.781], [-1.553, 2.69, 2.781], [-3.106, 5.38, 2.781], [-4.66, -2.69, 4.681], [-6.213, 0.0, 4.682], [-3.104, 0.002, 4.683], [-4.659, 2.692, 4.681], [-0.003, 0.003, 4.684], [-1.553, 2.688, 4.683], [-3.107, 5.38, 4.68], [-6.211, -3.584, 5.276], [-1.556, 4.481, 5.266], [-4.657, -0.897, 5.266], [-6.213, 1.796, 5.265], [-1.553, -0.899, 5.273], [-3.108, 1.795, 5.273], [-4.66, 4.485, 5.27], [-6.217, 1.799, 7.161], [-1.557, 4.476, 7.164], [-4.653, -0.895, 7.164], [-4.661, 4.487, 7.172], [-6.207, -3.579, 7.185], [-1.551, -0.905, 7.179], [-3.114, 1.798, 7.178], [-6.214, 0.0, 7.734], [-1.552, 8.07, 7.76], [-1.558, 2.69, 7.767], [-3.104, 0.0, 7.759], [-4.675, 2.698, 7.759], [-4.647, -2.677, 7.768], [-3.104, 5.364, 7.764], [-6.214, -0.001, 9.609], [-0.005, 0.015, 9.664], [-1.574, 2.674, 9.674], [-3.083, -0.004, 9.66], [-4.702, 2.676, 9.665], [-4.662, -2.639, 9.686], [-3.068, 5.355, 9.678], [-6.22, -3.56, 10.262], [-3.145, 1.771, 10.279], [-1.526, -0.909, 10.264], [-6.258, 1.737, 10.34], [-4.677, -0.812, 10.342], [-1.478, 4.464, 10.35], [-4.658, 4.481, 10.707], [-6.857, 3.316, 12.775], [-2.6, 3.173, 12.795], [-3.03, -1.133, 12.776], [-1.744, 5.958, 13.174], [-5.867, -1.797, 13.179], [-4.85, 1.169, 13.15], [-1.566, 0.888, 14.246], [-4.698, 4.488, 14.305], [-3.108, 6.441, 15.818], [-1.545, 4.072, 15.75], [-6.627, 1.991, 15.72], [-3.777, 2.133, 15.779], [-5.629, -3.192, 15.83], [-4.347, -0.661, 15.704], [-4.69, 4.465, 17.251], [-1.602, 0.894, 17.213], [-6.858, 3.18, 18.636], [-1.932, 6.01, 18.766], [-2.518, 3.231, 18.681], [-3.182, -1.089, 18.668], [-5.892, -1.958, 18.729], [-4.741, 1.289, 18.618], [-1.557, 0.86, 20.129], [-4.718, 4.474, 20.268]]}}], "notes_on_the_results": {"notes": ["the search could add or remove atoms at the chemical potentials given, as if from a reservoir, and the interface energy includes what that gained; had the two crystals been their only source, with pure elements left over, the same cells would give 1.92 J/m², or less if those elements reacted in turn"]}, "run_times": ["structure search with the learned potential PET-MAD (163 atoms): 964 s on 16 vCPUs (AMD EPYC).", "r²SCAN relaxation in our DFT code (163 atoms): 445 s on 16 vCPUs (Intel Xeon).", "r²SCAN single point in our DFT code (163 atoms): 1,133 s on 16 vCPUs (AMD EPYC)."]}